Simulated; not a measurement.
{"material": "amorphous SiO₂/largely crystalline HfO₂ with an oxide layer of 50% Pr and 50% W", "family": "dipole layers between amorphous silica and largely crystalline hafnia", "design": {"dopant": "Pr", "codopant": "W", "share": 50}, "added_cations_1e14_per_cm2": {"Pr": 3.63, "W": 3.63}, "method": "Learned potentials made this structure. NEP89 quenched the two films, and PET-MAD relaxed them, and then, with every mass set to 25 u, melted the middle of the stack at 5000 K, held it at 3200 K for 4.5 ps, cooled it to 1400 K in 9 ps and then to 100 K, and relaxed it. r²SCAN in our DFT code at 500 eV (PAW, Γ point, dipole correction) then relaxed it for up to 12 steps, towards 0.12 eV/Å. Atoms tagged 0 stayed where the potentials put them, and those tagged 2 moved as one body. The undoped stacks' and crystalline oxides' values were calculated beforehand in our DFT code, with the same PAW files. A threshold shift is the vacuum step of a blank, which is the same stack with a layer of HfO₂, less this stack's. The learned potential is poor for open 4f shells, so it melted La in place of Pr, and only the DFT relaxation tells the two apart. There Pr is trivalent, with its 4f electrons held in the core, so their levels are left out of the gap.", "check_against_measurements": "This method missed its check: for six elements, differences between mean shifts were 0.32 V off, where 0.25 was allowed and predicting no change gives 0.44. That supports a large change's direction, and not its size. The other quantities are unchecked. No measured shift was compared for Pr. No measured shift was compared for W.", "limits": "There is no silicon channel, gate metal or fixed charge, and the layer was put at the interface by hand. The potentials have no explicit long-range electrostatics. PET-MAD's energies favour large dipoles more than r²SCAN's do, so it probably exaggerates differences between layers. The slab's free faces can set its gap. The melt's height is fixed by an assumed volume for each oxide, which the added thickness mostly repeats.", "note": "This is one small glass. Its step scatters from glass to glass by 0.6 to 1.2 V, depending on the layer, so only the mean of many is a prediction. A state's shares are as our DFT code divides it among the atoms, and another division would give other shares.", "caution": "Some of these results are doubtful; see the notes after them.", "zero_of_the_shifts": "The blank only adds HfO₂ to HfO₂, which should shift nothing, yet its vacuum step lies 0.26 ± 0.05 V from that of the stack with no layer, for an unknown cause. So the zero of these shifts is unsure by about that much, and those from the blank were mostly more negative than the measured ones.", "threshold_shift_of_all_cells_V": {"mean": -0.408, "standard_error": 0.081, "cells": 127, "mean_from_the_stack_with_no_layer": -0.145}, "r2SCAN": {"vacuum_step_hafnia_less_silica_eV": -1.741, "slab_gap_eV": 2.811, "highest_filled_state_shares": {"Si": 0.04, "O": 0.96, "Hf": 0.0, "W": 0.0, "Pr": 0.0}, "lowest_empty_state_shares": {"Si": 0.0, "O": 0.38, "Hf": 0.03, "W": 0.55, "Pr": 0.04}, "threshold_shift_V": 0.336, "largest_force_left_eV_per_angstrom": 0.459, "dopants": {"Pr": {"effective_coordination_number": 5.34, "oxygen_bond_angstrom": 2.44, "share_of_its_oxygens_on_Si": 0.52, "share_of_its_oxygens_on_Hf": 0.13}, "W": {"effective_coordination_number": 4.38, "oxygen_bond_angstrom": 1.833, "share_of_its_oxygens_on_Si": 0.12, "share_of_its_oxygens_on_Hf": 0.29}}, "Si_O_Si_bridges": 42, "oxygens_on_one_Si": 11, "O_O_bonds": 0}, "structure_from_the_learned_potentials": {"cell_angstrom": [10.5, 10.5, 30.0], "elements": "Si O Si O O Si Si O Si O O O O Si O Si O O O O Si O Si O O Si Si Si O O O O Si O O Si O O O Si O O O Si O Si O O O O O O O Si Si O O O O O O O Si Si Si O Si O O Si O O O Hf O O O Hf Hf O Hf O O O O O O O O O O Hf O O O Hf O O O Hf O O O O O Hf O O O Hf O Hf O Hf Hf O Hf O O O O O Hf Hf O Hf Hf O O O Hf O Hf Hf O O Hf O O O Hf O Hf Hf W O O O Pr O O Pr O O Pr O O O O O W W O O O O O O W Pr", "tags": "00001100011011111111101000011110101011010100110101001100111000000000110012211121221212212221111111212211222122122122121112221111221221122122211111111111111111111111111111", "positions_angstrom": [[4.75, 7.036, 8.566], [2.42, 5.132, 5.82], [0.911, 1.338, 6.085], [9.968, 1.146, 5.316], [5.612, 0.508, 11.735], [7.978, 6.282, 8.996], [4.015, 5.354, 6.198], [6.361, 6.863, 8.776], [9.177, 10.267, 5.749], [8.497, 7.25, 12.344], [3.355, 1.877, 11.401], [8.077, 5.046, 7.918], [1.875, 3.794, 12.384], [4.187, 0.541, 10.913], [7.875, 5.482, 10.443], [4.036, 1.854, 17.403], [3.135, 4.323, 10.117], [9.802, 8.166, 16.76], [4.521, 0.797, 9.343], [1.114, 8.822, 9.903], [1.799, 4.751, 9.275], [4.184, 5.686, 7.806], [3.81, 8.033, 11.46], [8.884, 2.545, 8.031], [4.571, 6.675, 5.41], [6.017, 2.934, 6.173], [1.333, 4.062, 6.414], [6.963, 1.266, 11.254], [1.011, 8.426, 14.511], [4.537, 4.014, 12.375], [5.14, 7.949, 12.389], [9.097, 10.41, 7.389], [0.305, 3.867, 11.733], [2.568, 8.235, 5.429], [3.472, 9.661, 11.23], [8.727, 3.839, 7.057], [0.259, 10.37, 12.205], [7.057, 1.185, 9.643], [7.56, 3.459, 5.968], [8.313, 5.693, 11.966], [10.188, 4.301, 6.42], [8.26, 0.577, 11.892], [1.618, 2.688, 5.579], [0.97, 7.788, 8.782], [1.635, 6.329, 8.967], [9.831, 0.888, 11.453], [4.386, 8.223, 7.506], [10.146, 2.427, 11.893], [6.209, 0.022, 7.424], [9.84, 0.818, 9.832], [0.701, 8.116, 7.247], [10.209, 9.089, 5.228], [0.545, 4.27, 10.186], [3.253, 3.499, 11.482], [6.171, 10.5, 5.794], [0.667, 1.459, 7.684], [9.33, 7.19, 9.045], [7.049, 5.082, 12.863], [4.094, 7.394, 9.975], [5.818, 1.536, 5.333], [7.659, 10.104, 5.219], [1.819, 3.884, 7.935], [4.148, 8.184, 5.883], [5.887, 1.155, 8.534], [1.2, 8.951, 5.943], [4.926, 4.071, 5.78], [9.696, 1.158, 8.275], [5.078, 9.391, 5.293], [9.782, 4.982, 12.338], [6.153, 3.733, 12.8], [1.77, 10.483, 5.954], [5.759, 2.565, 7.743], [1.296, 7.692, 21.024], [4.232, 2.471, 24.357], [0.232, 9.475, 22.769], [7.644, 0.924, 17.114], [1.546, 2.382, 19.168], [5.328, 9.647, 20.691], [6.898, 7.721, 23.254], [6.628, 5.854, 19.228], [4.235, 5.97, 24.356], [3.089, 0.722, 24.779], [9.334, 0.797, 20.76], [5.531, 7.72, 24.726], [7.476, 7.462, 17.39], [0.234, 5.973, 22.768], [5.483, 9.474, 22.77], [3.886, 0.357, 17.946], [0.28, 4.221, 24.723], [8.008, 2.471, 22.965], [8.011, 5.972, 22.963], [2.668, 4.266, 19.498], [6.668, 0.783, 21.069], [6.765, 2.534, 19.153], [3.631, 9.0, 19.91], [5.346, 5.818, 20.701], [8.915, 9.395, 14.368], [9.21, 7.731, 20.944], [8.339, 4.222, 24.776], [0.048, 2.461, 20.588], [5.48, 2.472, 22.77], [3.091, 7.722, 24.778], [1.247, 5.821, 19.162], [6.321, 7.742, 21.035], [0.229, 2.47, 22.766], [9.484, 2.47, 24.353], [3.088, 4.222, 24.781], [9.118, 6.173, 18.962], [5.53, 4.22, 24.726], [9.487, 9.47, 24.357], [4.121, 0.864, 20.792], [9.484, 5.97, 24.354], [0.282, 0.722, 24.726], [7.912, 0.732, 19.248], [1.647, 4.222, 23.253], [2.761, 9.472, 22.966], [10.376, 9.475, 20.639], [5.483, 5.971, 22.769], [0.294, 0.397, 16.055], [8.211, 4.596, 17.154], [1.373, 4.184, 21.113], [8.341, 0.723, 24.781], [4.234, 9.472, 24.355], [6.897, 0.722, 23.255], [2.236, 7.368, 17.144], [7.949, 4.236, 19.249], [2.31, 7.647, 19.179], [4.122, 4.124, 20.908], [2.758, 2.472, 22.968], [2.762, 5.97, 22.966], [5.355, 2.506, 20.61], [5.531, 0.723, 24.728], [1.647, 0.721, 23.251], [10.393, 6.008, 20.644], [8.152, 6.495, 15.059], [8.009, 9.472, 22.972], [1.649, 7.721, 23.252], [1.324, 0.669, 21.141], [8.34, 7.719, 24.78], [0.282, 7.723, 24.724], [6.897, 4.221, 23.252], [6.664, 4.182, 21.116], [2.604, 0.46, 19.504], [7.768, 7.804, 19.405], [10.293, 9.274, 15.455], [1.241, 9.496, 19.081], [9.352, 4.216, 20.719], [6.528, 0.197, 14.679], [3.383, 3.445, 14.719], [2.509, 7.339, 12.058], [4.092, 2.763, 18.8], [10.375, 2.604, 16.589], [8.463, 2.361, 15.059], [3.735, 6.238, 19.595], [6.882, 8.259, 13.662], [1.264, 4.039, 15.429], [9.321, 2.487, 18.812], [2.867, 4.7, 17.409], [9.011, 9.456, 19.095], [5.945, 3.004, 14.225], [6.93, 1.62, 15.598], [1.929, 5.751, 16.304], [5.341, 2.254, 16.505], [6.837, 2.818, 11.671], [6.548, 9.578, 19.145], [3.045, 5.839, 14.937], [2.782, 2.144, 16.434], [0.04, 5.846, 16.483], [8.717, 6.327, 16.7], [0.423, 8.146, 12.052]]}, "structure_after_r2SCAN": {"cell_angstrom": [10.5, 10.5, 30.0], "elements": "Si O Si O O Si Si O Si O O O O Si O Si O O O O Si O Si O O Si Si Si O O O O Si O O Si O O O Si O O O Si O Si O O O O O O O Si Si O O O O O O O Si Si Si O Si O O Si O O O Hf O O O Hf Hf O Hf O O O O O O O O O O Hf O O O Hf O O O Hf O O O O O Hf O O O Hf O Hf O Hf Hf O Hf O O O O O Hf Hf O Hf Hf O O O Hf O Hf Hf O O Hf O O O Hf O Hf Hf W O O O Pr O O Pr O O Pr O O O O O W W O O O O O O W Pr", "tags": "00001100011011111111101000011110101011010100110101001100111000000000110012211121221212212221111111212211222122122122121112221111221221122122211111111111111111111111111111", "positions_angstrom": [[4.75, 7.036, 8.566], [2.42, 5.132, 5.82], [0.911, 1.338, 6.085], [9.968, 1.146, 5.316], [5.626, 0.446, 11.72], [7.993, 6.311, 8.962], [4.015, 5.354, 6.198], [6.361, 6.863, 8.776], [9.177, 10.267, 5.749], [8.555, 7.424, 12.332], [3.427, 1.921, 11.414], [8.077, 5.046, 7.918], [1.836, 3.845, 12.371], [4.172, 0.536, 10.914], [7.908, 5.593, 10.445], [3.328, 2.542, 17.293], [3.108, 4.32, 10.104], [9.098, 8.641, 16.876], [4.528, 0.769, 9.348], [1.064, 8.784, 9.949], [1.786, 4.763, 9.26], [4.184, 5.686, 7.806], [3.8, 8.039, 11.455], [8.884, 2.545, 8.031], [4.571, 6.675, 5.41], [6.017, 2.934, 6.173], [1.333, 4.062, 6.414], [6.898, 1.37, 11.279], [0.477, 8.202, 14.774], [4.445, 4.212, 12.346], [5.151, 8.002, 12.326], [9.097, 10.41, 7.389], [0.252, 3.951, 11.718], [2.568, 8.235, 5.429], [3.422, 9.675, 11.238], [8.727, 3.839, 7.057], [0.209, 10.45, 12.263], [7.024, 1.301, 9.676], [7.56, 3.459, 5.968], [8.314, 5.865, 11.965], [10.188, 4.301, 6.42], [8.204, 0.655, 11.906], [1.618, 2.688, 5.579], [0.97, 7.788, 8.782], [1.647, 6.336, 8.947], [9.8, 0.952, 11.466], [4.386, 8.223, 7.506], [10.073, 2.513, 11.888], [6.209, 0.022, 7.424], [9.815, 0.838, 9.848], [0.701, 8.116, 7.247], [10.209, 9.089, 5.228], [0.52, 4.306, 10.17], [3.23, 3.527, 11.48], [6.171, 10.5, 5.794], [0.667, 1.459, 7.684], [9.348, 7.206, 8.962], [7.06, 5.215, 12.822], [4.062, 7.395, 9.965], [5.818, 1.536, 5.333], [7.659, 10.104, 5.219], [1.819, 3.884, 7.935], [4.148, 8.184, 5.883], [5.887, 1.155, 8.534], [1.2, 8.951, 5.943], [4.926, 4.071, 5.78], [9.696, 1.158, 8.275], [5.078, 9.391, 5.293], [9.78, 5.11, 12.315], [6.051, 3.965, 12.815], [1.77, 10.483, 5.954], [5.759, 2.565, 7.743], [0.356, 8.275, 21.05], [3.257, 3.007, 24.336], [-0.744, 10.011, 22.747], [6.722, 1.279, 17.202], [0.723, 2.893, 19.029], [4.398, 10.192, 20.678], [5.923, 8.257, 23.233], [5.754, 6.403, 19.217], [3.259, 6.506, 24.334], [2.114, 1.258, 24.757], [8.433, 1.377, 20.7], [4.556, 8.255, 24.705], [6.681, 8.066, 17.367], [-0.741, 6.509, 22.747], [4.507, 10.01, 22.749], [2.961, 1.09, 17.863], [-0.696, 4.757, 24.702], [7.033, 3.007, 22.944], [7.035, 6.507, 22.942], [1.774, 4.856, 19.467], [5.727, 1.313, 21.063], [5.942, 3.058, 19.15], [2.73, 9.57, 19.826], [4.447, 6.352, 20.666], [8.807, 9.915, 14.455], [8.266, 8.253, 20.929], [7.363, 4.757, 24.755], [-0.844, 3.016, 20.485], [4.504, 3.008, 22.748], [2.115, 8.258, 24.756], [0.338, 6.398, 19.28], [5.371, 8.275, 21.026], [-0.746, 3.006, 22.744], [8.508, 3.006, 24.332], [2.112, 4.758, 24.76], [8.239, 6.676, 18.919], [4.554, 4.756, 24.705], [8.511, 10.006, 24.335], [3.215, 1.445, 20.674], [8.508, 6.506, 24.332], [-0.693, 1.258, 24.704], [6.981, 1.212, 19.247], [0.672, 4.757, 23.231], [1.785, 10.008, 22.945], [9.466, 10.014, 20.619], [4.507, 6.507, 22.748], [0.073, 0.646, 16.236], [7.13, 5.262, 17.058], [0.468, 4.643, 21.074], [7.365, 1.259, 24.76], [3.259, 10.007, 24.334], [5.922, 1.257, 23.234], [1.282, 7.92, 17.202], [7.103, 4.765, 19.141], [1.392, 8.167, 19.188], [3.204, 4.663, 20.893], [1.782, 3.008, 22.946], [1.786, 6.506, 22.945], [4.462, 3.079, 20.557], [4.555, 1.259, 24.706], [0.671, 1.256, 23.23], [9.428, 6.547, 20.649], [7.404, 7.233, 14.984], [7.034, 10.008, 22.951], [0.673, 8.257, 23.231], [0.422, 1.223, 21.079], [7.364, 8.254, 24.759], [-0.694, 8.258, 24.703], [5.921, 4.757, 23.231], [5.738, 4.727, 21.093], [1.701, 0.96, 19.419], [6.85, 8.316, 19.374], [10.004, 9.526, 15.656], [0.314, 10.003, 19.063], [8.422, 4.742, 20.701], [6.288, 0.723, 14.548], [3.079, 4.323, 14.641], [2.528, 7.333, 12.121], [3.35, 3.525, 18.643], [10.234, 3.113, 16.603], [8.097, 2.74, 15.455], [2.849, 6.761, 19.534], [6.915, 8.95, 13.251], [0.728, 4.833, 14.992], [8.563, 3.151, 18.678], [1.526, 5.253, 17.404], [8.108, 9.972, 19.105], [5.737, 3.493, 14.312], [6.446, 2.092, 15.621], [1.085, 6.405, 16.071], [4.667, 2.75, 16.371], [6.663, 2.862, 11.811], [5.633, 10.089, 19.158], [2.696, 6.486, 15.223], [2.149, 2.952, 16.24], [-0.86, 6.22, 16.4], [7.858, 6.877, 16.641], [0.455, 8.223, 12.156]]}, "notes_on_the_results": {"known_limit": "Where our DFT code holds a lanthanide's 4f shell in the core, it uses pslibrary's PAW files with an added f projector. That projector was set by agreement with VASP, so a repeat in VASP isn't wholly independent. "}, "run_times": ["melt and quench of 2 cells with the learned potential PET-MAD, 64 runs (170 atoms): 2,576 to 5,684 s each on 4 vCPUs (AMD EPYC, Intel Xeon).", "r²SCAN relaxation in our DFT code, 128 runs (170 atoms): 158 to 1,750 s each on 16 vCPUs (AMD EPYC, Intel Xeon).", "HSE06 single point in our DFT code, 4 runs (170 atoms): 580 to 999 s each on 16 vCPUs (AMD EPYC, Intel Xeon)."]}